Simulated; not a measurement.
{"formula": "C20H36I2N4NiO2", "space_group": "P-1", "property": "orbital make-up of the electronic states", "method": {"name": "r²SCAN+rVV10, with Löwdin's projections of the states", "program": "our DFT code", "known_error": "In our tests on 61 crystals, our DFT code and VASP agreed within 0.05 eV on a centre and 1 point on a share nine times in ten, but another choice of orbitals often changes a share by 10 to 60% of itself, and typically moves a centre by 0.1 eV, or by 0.3 for an early metal's d and 0.7 for a metal's p."}, "notes": ["Our DFT code projects the states on free atoms' orbitals, made orthogonal by Löwdin's method, and our own script averages over energy, so counts and shares are approximate.", "A shell's centre is the mean energy of the middle 80% of its filled states, over all its element's atoms, and its marks are the means around their 10% and 90% points. Its count includes its share of the bonds, so a formally empty shell has one too.", "Energies are from the valence-band top, and states are counted down to −12 eV. A shell may have gaps between its marks, so its centre is a mean and needn't be a level. Weight in a distant band can pull a mark far out, and the centre too.", "The shares of the highest filled and the lowest empty state are means over any states that are degenerate with them. Those within 0.3 eV can differ, since a flatter band nearby can outweigh that state.", "The rest of the states lies in shells that aren't named, such as most elements' outer s, or in no orbital, as between the atoms. Most metals' empty p shells aren't projected on, so their neighbours' counts and shares take in part of that weight.", "These states are calculated without spin–orbit coupling, which would split I 5p.", "The remaining notes are on the crystal's structure and ground state.", "In a crystal of molecules, the gap in r²SCAN+rVV10 was typically 35 to 45% narrower than by G₀W₀ in our tests."], "caution": "Some of these results are doubtful; see the notes after them.", "structure": {"cell": {"a": 8.153, "b": 8.681, "c": 9.336, "alpha": 72.49, "beta": 74.41, "gamma": 80.29}, "sites": [["N", "2i", 0.0053, 0.2606, 0.1358], ["N", "2i", 0.2333, 0.7225, 0.9248], ["H", "2i", 0.0421, 0.5274, 0.7785], ["H", "2i", 0.0853, 0.9825, 0.3289], ["H", "2i", 0.0944, 0.1335, 0.4155], ["H", "2i", 0.1583, 0.5299, 0.4169], ["H", "2i", 0.2349, 0.3064, 0.159], ["H", "2i", 0.2461, 0.1467, 0.0741], ["H", "2i", 0.2203, 0.7601, 0.2091], ["H", "2i", 0.2527, 0.766, 0.4846], ["H", "2i", 0.2654, 0.8948, 0.5951], ["H", "2i", 0.271, 0.3395, 0.3983], ["H", "2i", 0.353, 0.5077, 0.8549], ["H", "2i", 0.3797, 0.4901, 0.4194], ["H", "2i", 0.3849, 0.8818, 0.9433], ["H", "2i", 0.4114, 0.9607, 0.2461], ["H", "2i", 0.4119, 0.0905, 0.3568], ["H", "2i", 0.4459, 0.7241, 0.1923], ["H", "2i", 0.4543, 0.7972, 0.5019], ["H", "2i", 0.4872, 0.6872, 0.9306], ["Ni", "1a", 0, 0, 0], ["C", "2i", 0.0808, 0.8141, 0.9258], ["C", "2i", 0.0903, 0.6044, 0.8262], ["C", "2i", 0.1626, 0.0769, 0.323], ["C", "2i", 0.1733, 0.2009, 0.1668], ["C", "2i", 0.2412, 0.5931, 0.8649], ["C", "2i", 0.2813, 0.4693, 0.3686], ["C", "2i", 0.3384, 0.0003, 0.348], ["C", "2i", 0.3274, 0.8564, 0.4905], ["C", "2i", 0.3386, 0.696, 0.1565], ["C", "2i", 0.3705, 0.7519, 0.9826], ["O", "2i", 0.3249, 0.5267, 0.2053], ["I", "2i", 0.178, 0.1731, 0.7609]], "relaxed_in": "r²SCAN+rVV10", "starting_structure": "a measured one from the Crystallography Open Database"}, "values": {"filled_shells": {"N 2p": {"electrons_per_atom": 3.0, "centre_eV": -6.39, "lower_mark_eV": -11.0, "upper_mark_eV": -2.2}, "H 1s": {"electrons_per_atom": 0.7, "centre_eV": -5.96, "lower_mark_eV": -10.2, "upper_mark_eV": -3.2}, "Ni 3d": {"electrons_per_atom": 8.8, "centre_eV": -0.83, "lower_mark_eV": -3.2, "upper_mark_eV": 0.0}, "C 2p": {"electrons_per_atom": 2.9, "centre_eV": -5.8, "lower_mark_eV": -9.3, "upper_mark_eV": -2.7}, "O 2p": {"electrons_per_atom": 4.3, "centre_eV": -4.77, "lower_mark_eV": -8.4, "upper_mark_eV": -1.9}, "I 5p": {"electrons_per_atom": 5.4, "centre_eV": -1.75, "lower_mark_eV": -3.3, "upper_mark_eV": -0.7}}, "shares_within_0.3_eV_of_the_valence_band_top_percent": {"Ni 3d": 84, "I 5p": 11, "C 2p": 1, "the rest": 4}, "shares_within_0.3_eV_of_the_conduction_band_bottom_percent": {"Ni 3d": 41, "I 5p": 31, "C 2p": 10, "H 1s": 1, "the rest": 17}, "shares_of_the_highest_filled_state_percent": {"Ni 3d": 76, "I 5p": 21, "C 2p": 1, "the rest": 1}, "shares_of_the_lowest_empty_state_percent": {"Ni 3d": 41, "I 5p": 30, "C 2p": 10, "H 1s": 1, "the rest": 17}}, "ground_state": {"method": "r²SCAN+rVV10", "program": "our DFT code", "energy_above_hull_meV_per_atom": 157, "magnetic_order": "none"}, "notes_on_the_results": {"notes": ["What a shell has below the lowest energy that is counted, as in the 2s bands of N, O and F, is left out, so its count can be short. That limit may run through a band here, so the marks and centres of N 2p and H 1s may depend on it.", "The remaining notes are on the crystal's structure and ground state.", "Its volume ends 7% smaller than in the measured structure from which it began. The calculation leaves out thermal and zero-point expansion."]}, "run_times": {"this_property": ["Our DFT code, r²SCAN+rVV10 single point with density of states (65 atoms, 36 k-points, 7×7×7 k-mesh for the density of states): 4.0 min on 16 vCPUs (Intel Xeon)."]}}